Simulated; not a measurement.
{"formula": "HgTeI", "space_group": "C2/m", "property": "Bader charges", "method": {"name": "r²SCAN+rVV10, with Bader's analysis of the density", "program": "our DFT code", "known_error": "In our tests on over 100 crystals, our DFT code's and VASP's mean charges of an element differed by 0.01 e in the median, and by about 0.3 e at most, in perchlorates, where our DFT code's match a calculation with all the electrons."}, "notes": ["A Bader charge is not an oxidation state: in a salt it's usually smaller, and in an alloy it also counts how the atoms share the space.", "Our own script averages the atoms' charges, and gives any maximum of the density on a bond between two like atoms of a non-metal or metalloid to those atoms.", "The values leave out spin–orbit coupling."], "caution": "The crystal's structure or ground state is in some doubt; see the notes after the results.", "values": {"mean_charges_e": {"Hg": 0.29, "Te": 0.04, "I": -0.33}, "mean_basin_volumes_Å3": {"Hg": 27.9, "Te": 37.0, "I": 45.2}}, "structure": {"cell": {"a": 12.761, "b": 4.539, "c": 7.672, "beta": 96.84}, "sites": [["Hg", "4i", 0.0763, 0, 0.283], ["Te", "4i", 0.3959, 0, 0.9192], ["I", "4i", 0.1496, 0, 0.6473]], "relaxed_in": "r²SCAN+rVV10", "starting_structure": "a calculated one from the Alexandria database"}, "ground_state": {"method": "r²SCAN+rVV10", "program": "our DFT code", "energy_above_hull_meV_per_atom": 21, "magnetic_order": "none"}, "notes_on_the_results": {"notes": ["The remaining notes are on the crystal's structure and ground state.", "The crystal's relaxation began in space group P-1 with 6 atoms in the primitive cell, and ended within 0.03 Å of the higher symmetry of space group C2/m.", "At its size, the gap in r²SCAN+rVV10 is typically 20 to 40% too narrow, by our tests, and can be under half the real one."]}, "run_times": {"this_property": ["Our DFT code, r²SCAN+rVV10 single point with Bader charges (6 atoms, 192 k-points): 12 s on 16 vCPUs (AMD EPYC)."]}}